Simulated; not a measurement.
{"formula": "BaBi3", "space_group": "Pm-3m", "property": "plasma frequency and Fermi velocity", "method": {"name": "r²SCAN+rVV10", "program": "The DFT code and BoltzTraP2 26.3.1", "known_error": "In our tests on 28 metals, its plasma frequencies missed the measured ones by 13% in the median and were mostly too high, most of all in the magnets Fe and FeSn, at 1.7 and 2.6 times the measured."}, "notes": ["BoltzTraP2 interpolated the bands from 168 irreducible k-points. The sums over the Fermi surface are at 300 K, without spin–orbit coupling. The plasma frequency is Drude's, unscreened. All electrons are taken to have one mean free path λ, which isn't calculated. Correlations that make electrons heavier are left out.", "The remaining notes are on the crystal's structure and ground state.", "A real form can lie above another if it is made at high pressure or temperature. DFT can also misrank two forms, as r²SCAN puts rutile above anatase, and hcp Co above bcc."], "caution": "The crystal's structure or ground state is in some doubt; see the notes after the results.", "values": {"plasma_frequency_eV": 6.28, "rms_fermi_velocity_1e5_m_per_s": 9.93, "resistivity_times_mean_free_path_1e-16_ohm_m2": 13.1}, "structure": {"cell": {"a": 5.108}, "sites": [["Ba", "1a", 0, 0, 0], ["Bi", "3c", 0, 0.5, 0.5]], "relaxed_in": "r²SCAN+rVV10", "starting_structure": "a calculated one from the Materials Project"}, "ground_state": {"method": "r²SCAN+rVV10", "program": "dft", "energy_above_hull_meV_per_atom": 47, "magnetic_order": "none"}, "notes_on_the_results": {"notes": ["The remaining notes are on the crystal's structure and ground state.", "Another structure of this formula, one built by analogy with a form of BaSb₃, in space group C2/m, lies 27 meV per atom below the crystal."]}, "run_times": {"this_property": ["r²SCAN+rVV10 single point with band energies, 3 runs (4 atoms, 500 k-points): from 9 s (bands at 35 k-points) to 17 s (bands at 168 k-points) on 4 vCPUs (AMD EPYC), summing to 35 s.", "r²SCAN+rVV10 single point with band energies, 2 runs (4 atoms, 500 k-points, bands at 320 k-points): 7 to 8 s each on 16 vCPUs (AMD EPYC).", "BoltzTraP2, band interpolation and Boltzmann transport, 3 runs (4 atoms, 4 bands): from 10 s (35 irreducible k-points) to 11 s (168 irreducible k-points) on 4 vCPUs (AMD EPYC), summing to 31 s.", "Together these used 8.4 vCPU-minutes."]}}